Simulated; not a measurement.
{"formula": "Sr2SnTe2S2", "space_group": "P2_1/m", "property": "dielectric response", "method": {"name": "r²SCAN perturbation theory for the field, and r²SCAN+rVV10 finite displacements for the vibrations, at 0 K", "program": "dft", "known_error": "In our tests against measurements, in r²SCAN, electronic permittivities of main-group and closed-shell compounds were typically 4% too high (65 crystals)."}, "notes": ["In our tests on crystals that have gaps under 1.5 eV and no Pb or Bi, the electronic permittivity was up to 40% off.", "The indices and the reflectance, at normal incidence, hold well below the gap and above the vibrations, and the polarisability is by Clausius and Mossotti's relation. A single permittivity is a mean over directions, and the single index and the reflectance follow from the mean electronic permittivity. The principal indices are listed lowest first, and the birefringence is their spread.", "Tensors have x along a and y in the plane of a and b, and a Born tensor is that of the atom at its site's listed position, with a row for each direction of the field. An element's sites are numbered in the structure's order.", "The listed frequencies are harmonic, at Γ and transverse, with each degenerate set given once, and a negative one is imaginary. Stability away from Γ wasn't calculated.", "The values leave out spin–orbit coupling.", "The remaining notes are on the crystal's structure and ground state.", "Without spin–orbit coupling, a narrow gap in r²SCAN+rVV10 of a compound of Sb, Te, Hg or Tl can be too wide as well as too narrow."], "caution": "Some of these results are doubtful; see the notes after them.", "structure": {"cell": {"a": 7.359, "b": 6.994, "c": 8.563, "beta": 106.45}, "sites": [["Sr", "2e", 0.2117, 0.25, 0.0574], ["Sr", "2e", 0.1758, 0.25, 0.5411], ["Sn", "2e", 0.7519, 0.25, 0.1825], ["Te", "2e", 0.5975, 0.25, 0.4313], ["Te", "2e", 0.5726, 0.25, 0.8619], ["S", "4f", 0.012, 0.4976, 0.7614]], "relaxed_in": "r²SCAN+rVV10", "starting_structure": "a guess, made by putting other elements into a known structure and scaling its cell"}, "values": {"static_permittivity": null, "electronic_permittivity": 6.93, "ionic_permittivity": null, "refractive_index": 2.63, "principal_refractive_indices": [2.438, 2.473, 2.955], "birefringence": 0.517, "reflectance_below_the_gap": 0.202, "electronic_polarisability_Å3_per_formula_unit": 33.5, "static_permittivity_tensor": null, "electronic_permittivity_tensor": [[6.14, 0, -0.71], [0, 6.11, 0], [-0.71, 0, 8.54]], "born_charges_e": [{"site": "Sr1", "mean": 2.49, "tensor": [[2.76, 0, -0.34], [0, 2.6, 0], [-0.01, 0, 2.1]]}, {"site": "Sr2", "mean": 2.8, "tensor": [[2.63, 0, 0.45], [0, 2.61, 0], [0.21, 0, 3.16]]}, {"site": "Sn", "mean": 2.71, "tensor": [[2.55, 0, -0.2], [0, 2.28, 0], [0.05, 0, 3.29]]}, {"site": "Te1", "mean": -1.84, "tensor": [[-2.32, 0, 0.26], [0, -1.44, 0], [0.69, 0, -1.74]]}, {"site": "Te2", "mean": -1.93, "tensor": [[-1.5, 0, -0.21], [0, -1.48, 0], [-1.0, 0, -2.82]]}, {"site": "S", "mean": -2.11, "tensor": [[-2.06, 0, 0.02], [-0.27, -2.29, -0.06], [0.03, 0.06, -2.0]]}], "infrared_active_frequencies_cm-1": [-20, 35, 56, 69, 74, 78, 84, 100, 101, 136, 152, 165, 178, 184, 226, 235, 320, 355], "permittivity_that_each_adds": null, "other_optical_frequencies_cm-1": [28, 48, 53, 57, 63, 64, 71, 75, 83, 98, 100, 105, 122, 157, 173, 181, 209, 228, 228, 322, 353], "highest_polar_longitudinal_frequency_cm-1": 361}, "ground_state": {"method": "r²SCAN+rVV10", "program": "dft", "energy_above_hull_meV_per_atom": 85, "magnetic_order": "none"}, "notes_on_the_results": {"notes": ["The least direct gap is only 0.82 eV in r²SCAN+rVV10, whose gaps are usually too narrow, so the electronic permittivity and the figures that grow with it may be too large. In our tests r²SCAN's ε∞ was 7% above measurement in GaAs, but 29% in Cu₂O, whose band edge has d states.", "The static permittivity is too unsure to count as a result. A vibration at Γ is imaginary, at 20i cm⁻¹, so in r²SCAN+rVV10 the crystal would distort, unless zero-point motion or heat holds it. The ions' response holds only at a minimum. Moving the atoms along the vibration at 20i cm⁻¹ would lower the space group to P2_1. From the electrons and the real vibrations alone, the static permittivity would be 10.1 along b, and from 12.8 to 14.0 in the plane of a and c, with a mean of 12.3. That leaves out a polar vibration that came out imaginary or at zero, so a real crystal's value may be far higher for a field along that vibration's dipole.", "The lowest optical vibration's kinetic energy is 58% Te and 29% Sr, and the highest one's 87% S and 13% Sn.", "By site, the lowest vibration's kinetic energy is 48% Te2, 20% Sr2 and 10% Te1.", "The structure's symmetry forbids piezoelectricity.", "The remaining notes are on the crystal's structure and ground state.", "The crystal's relaxation moved far from the starting structure."]}, "run_times": {"this_property": ["r²SCAN+rVV10 finite-difference Γ-point phonons with their ground state, 2 runs (14 atoms): 1.9 min (60 k-points) and 5.0 min (210 k-points) on 16 vCPUs (AMD EPYC).", "r²SCAN DFPT permittivity and Born charges with their ground state (14 atoms, 60 k-points, 252-point k-mesh for the density and further k-points of its own for the field's response): 3.2 min on 16 vCPUs (AMD EPYC).", "Together these used 2.7 vCPU-hours."]}}